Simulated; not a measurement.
{"formula": "SmZnPO", "space_group": "R-3m", "property": "Bader charges", "method": {"name": "r²SCAN, with Bader's analysis of the density", "program": "our DFT code", "known_error": "In our tests on ten compounds of lanthanides with 4f in the core, our DFT code's charge on the lanthanide was 0.03 to 0.08 e higher than VASP's, and no other element's differed by more."}, "notes": ["A Bader charge is not an oxidation state: in a salt it's usually smaller, and in an alloy it also counts how the atoms share the space.", "Our own script averages the atoms' charges, and gives any maximum of the density on a bond between two like atoms of a non-metal or metalloid to those atoms.", "The remaining notes are on the crystal's structure and ground state.", "Sm is calculated as trivalent, with its 4f electrons held in the core, so their moment and levels are left out. Its PAW file is pslibrary's, regenerated with an added f projector that was set by agreement with VASP.", "Sm's empty 4f level may really lie below the conduction band, and narrow the gap.", "The gap in r²SCAN is typically 20 to 30% too narrow, by our tests."], "caution": "The crystal's structure or ground state is in some doubt; see the notes after the results.", "values": {"mean_charges_e": {"Sm": 2.06, "Zn": 0.65, "P": -1.31, "O": -1.41}, "mean_basin_volumes_Å3": {"Sm": 16.5, "Zn": 13.2, "P": 24.6, "O": 14.6}}, "structure": {"cell": {"a": 3.936, "c": 30.774}, "sites": [["Sm", "6c", 0, 0, 0.1192], ["Zn", "6c", 0, 0, 0.3038], ["P", "6c", 0, 0, 0.3863], ["O", "6c", 0, 0, 0.1947]], "relaxed_in": "r²SCAN", "starting_structure": "a calculated one from the Materials Project"}, "ground_state": {"method": "r²SCAN", "program": "our DFT code", "energy_above_hull_meV_per_atom": 0, "magnetic_order_without_4f_moments": "none"}, "notes_on_the_results": {"notes": ["The remaining notes are on the crystal's structure and ground state.", "Learned potentials relaxed some other structures of this formula and put them higher, and DFT didn't calculate them, so one may still be lower."]}, "run_times": {"this_property": ["Our DFT code, r²SCAN single point with Bader charges (8 atoms, 392 k-points): 14 s on 4 vCPUs (AMD EPYC)."]}}